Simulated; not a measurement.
{"material": "amorphous SiO₂/largely crystalline HfO₂ with an oxide layer of 50% Eu and 50% Rb", "family": "dipole layers between amorphous silica and largely crystalline hafnia", "design": {"dopant": "Eu", "codopant": "Rb", "share": 50}, "added_cations_1e14_per_cm2": {"Eu": 3.63, "Rb": 3.63}, "method": "Learned potentials made this structure. NEP89 quenched the two films, and PET-MAD relaxed them, and then, with every mass set to 25 u, melted the middle of the stack at 5000 K, held it at 3200 K for 4.5 ps, cooled it to 1400 K in 9 ps and then to 100 K, and relaxed it. r²SCAN in VASP at 420 eV (PAW, Γ point, dipole correction) then relaxed it for up to 12 steps, towards 0.12 eV/Å. Atoms tagged 0 stayed where the potentials put them, and those tagged 2 moved as one body. A threshold shift is the vacuum step of a blank, which is the same stack with a layer of HfO₂, less this stack's. The learned potential is poor for open 4f shells, so it melted Y in place of Eu, and only the DFT relaxation tells the two apart. There Eu is trivalent, with its 4f electrons held in the core, so their levels are left out of the gap. Our DFT code has no PAW file of Eu, Gd or Yb with 4f in the core, so VASP calculated these cells. The undoped ones are our DFT code's.", "check_against_measurements": "This method missed its check: for six elements, differences between mean shifts were 0.32 V off, where 0.25 was allowed and predicting no change gives 0.44. That supports a large change's direction, and not its size. The other quantities are unchecked. No measured shift was compared for Eu. No measured shift was compared for Rb.", "limits": "There is no silicon channel, gate metal or fixed charge, and the layer was put at the interface by hand. The potentials have no explicit long-range electrostatics. PET-MAD's energies favour large dipoles more than r²SCAN's do, so it probably exaggerates differences between layers. The slab's free faces can set its gap. The melt's height is fixed by an assumed volume for each oxide, which the added thickness mostly repeats.", "note": "This is one small glass. Its step scatters from glass to glass by 0.6 to 1.2 V, depending on the layer, so only the mean of many is a prediction. A state's shares are of its weight inside VASP's PAW spheres, and another division would give other shares.", "zero_of_the_shifts": "The blank only adds HfO₂ to HfO₂, which should shift nothing, yet its vacuum step lies 0.26 ± 0.05 V from that of the stack with no layer, for an unknown cause. So the zero of these shifts is unsure by about that much, and those from the blank were mostly more negative than the measured ones.", "threshold_shift_of_all_cells_V": {"mean": -1.35, "standard_error": 0.097, "cells": 124, "mean_from_the_stack_with_no_layer": -1.085}, "r2SCAN": {"vacuum_step_hafnia_less_silica_eV": -0.722, "slab_gap_eV": 4.047, "highest_filled_state_shares": {"O": 0.83, "Si": 0.0, "Hf": 0.03, "Rb": 0.0, "Eu": 0.14}, "lowest_empty_state_shares": {"O": 0.14, "Si": 0.0, "Hf": 0.86, "Rb": 0.0, "Eu": 0.0}, "threshold_shift_V": -0.959, "largest_force_left_eV_per_angstrom": 0.095, "dopants": {"Eu": {"effective_coordination_number": 5.33, "oxygen_bond_angstrom": 2.306, "share_of_its_oxygens_on_Si": 0.42, "share_of_its_oxygens_on_Hf": 0.68}, "Rb": {"effective_coordination_number": 6.37, "oxygen_bond_angstrom": 2.922, "share_of_its_oxygens_on_Si": 0.77, "share_of_its_oxygens_on_Hf": 0.27}}, "Si_O_Si_bridges": 43, "oxygens_on_one_Si": 10, "O_O_bonds": 0}, "structure_from_the_learned_potentials": {"cell_angstrom": [10.5, 10.5, 29.0], "elements": "O O Si O O Si O Si Si O O O Si O O O O O O O O O O Si O O O O O Si Si O Si Si O O O O Si O O O O Si Si O Si Si Si O O Si Si O Si O O O Si O O O Si O Si O O Si O O O Si O O Hf O O O Hf O Hf O O O O O O Hf O O Hf O O O O O Hf O Hf O Hf O Hf O Hf Hf O Hf Hf Hf O Hf O O Hf O O Hf O Hf O Hf O O O O O O O O Hf Hf O Hf O O O O Hf O Hf O O O O Rb O Rb Eu O Rb Eu Eu Eu O O O O O Rb", "tags": "1011100100000111101111000110011001011110001000101000001011010010000110101212212112111221121111211222112222122221212121221122122111121112222112121111111111111111", "positions_angstrom": [[3.117, 9.739, 12.781], [4.267, 9.809, 8.633], [10.446, 1.02, 12.912], [10.389, 5.991, 18.44], [0.404, 1.241, 14.401], [1.011, 0.326, 6.586], [6.202, 9.382, 6.713], [7.725, 0.323, 11.786], [4.406, 6.244, 7.055], [1.91, 1.123, 5.485], [3.037, 5.492, 7.446], [6.726, 3.792, 5.025], [10.164, 8.204, 6.473], [1.201, 6.51, 9.684], [7.172, 7.763, 11.586], [8.862, 0.651, 12.876], [8.716, 3.805, 11.262], [7.624, 4.59, 7.443], [2.223, 9.027, 10.278], [7.598, 8.58, 14.315], [0.215, 2.342, 12.018], [2.728, 0.8, 10.386], [8.337, 10.475, 7.704], [10.288, 6.881, 9.015], [7.386, 8.302, 8.752], [1.843, 3.996, 9.173], [8.394, 9.836, 10.648], [5.408, 3.419, 7.307], [9.9, 5.67, 8.009], [2.245, 10.162, 11.54], [6.637, 8.514, 13.03], [10.489, 1.35, 7.292], [3.357, 1.663, 6.011], [1.83, 5.129, 10.358], [8.288, 2.269, 6.372], [0.611, 4.824, 11.424], [3.158, 5.387, 11.126], [5.19, 4.482, 16.095], [8.017, 8.301, 10.293], [9.252, 4.658, 5.521], [2.946, 2.609, 7.292], [0.332, 9.541, 5.86], [0.711, 10.33, 12.08], [2.288, 4.052, 7.621], [7.985, 3.82, 6.053], [8.599, 2.178, 9.007], [7.833, 2.878, 10.269], [4.647, 9.438, 7.092], [2.751, 10.159, 9.188], [0.233, 6.815, 5.838], [1.908, 10.267, 7.81], [6.268, 4.406, 8.296], [8.918, 1.454, 7.61], [4.84, 5.424, 5.689], [10.101, 3.818, 12.135], [10.433, 8.205, 8.088], [2.578, 6.225, 17.527], [6.6, 3.825, 9.746], [7.622, 9.087, 7.367], [9.26, 7.253, 10.212], [4.16, 0.255, 6.239], [5.475, 5.844, 8.263], [9.696, 4.959, 15.178], [4.175, 7.852, 6.845], [10.364, 5.351, 6.477], [8.543, 8.26, 6.314], [1.026, 4.237, 6.62], [2.004, 5.998, 15.955], [2.428, 4.395, 15.842], [4.233, 2.712, 5.095], [7.177, 1.677, 11.11], [5.255, 3.833, 5.71], [10.006, 4.282, 13.694], [6.678, 0.64, 23.914], [6.43, 2.387, 19.69], [6.681, 4.14, 23.924], [1.427, 0.638, 23.915], [5.15, 5.84, 18.383], [2.722, 9.381, 23.546], [0.222, 9.375, 18.286], [6.547, 5.895, 19.86], [9.448, 2.388, 22.155], [5.808, 0.619, 20.354], [8.685, 0.314, 16.786], [2.502, 0.505, 16.019], [9.12, 7.64, 23.967], [6.726, 5.887, 21.963], [3.975, 4.176, 17.544], [5.373, 7.623, 20.242], [6.723, 9.39, 21.957], [1.546, 5.951, 19.727], [0.36, 0.674, 20.274], [2.746, 7.572, 19.8], [7.896, 7.423, 20.051], [6.727, 2.397, 21.961], [0.17, 4.081, 20.202], [9.543, 4.061, 18.445], [1.475, 5.884, 21.963], [2.725, 2.384, 23.548], [6.679, 7.641, 23.916], [6.637, 9.26, 19.927], [7.754, 4.996, 18.497], [7.974, 9.387, 23.541], [4.195, 9.383, 22.155], [0.061, 0.638, 22.441], [7.975, 2.386, 23.545], [5.539, 9.445, 18.292], [7.975, 5.887, 23.548], [2.724, 5.882, 23.55], [0.06, 7.637, 22.442], [3.868, 7.634, 23.973], [3.851, 0.599, 17.455], [3.873, 4.132, 23.975], [0.392, 6.062, 15.511], [5.309, 7.634, 22.445], [0.283, 7.697, 20.346], [4.197, 5.885, 22.162], [9.522, 0.672, 18.482], [1.427, 7.634, 23.918], [0.064, 4.138, 22.445], [5.075, 0.023, 15.923], [1.71, 9.43, 19.708], [9.119, 0.635, 23.966], [9.446, 9.388, 22.149], [5.706, 4.115, 20.384], [3.867, 0.629, 23.968], [1.477, 2.394, 21.962], [2.94, 9.27, 17.939], [8.041, 7.771, 17.274], [2.851, 0.684, 19.589], [4.237, 7.761, 18.229], [5.314, 4.137, 22.449], [5.14, 7.712, 16.38], [1.759, 2.382, 19.685], [8.34, 2.354, 19.058], [4.2, 2.387, 22.161], [1.473, 9.385, 21.959], [9.123, 4.135, 23.969], [5.309, 0.635, 22.443], [5.23, 2.447, 18.148], [9.361, 7.823, 18.762], [1.43, 4.137, 23.923], [8.418, 9.798, 19.392], [9.447, 5.887, 22.159], [5.216, 7.896, 13.395], [4.558, 7.503, 10.54], [9.898, 3.857, 16.39], [4.381, 5.08, 13.49], [6.984, 9.504, 16.273], [0.334, 2.299, 18.166], [0.639, 7.335, 12.579], [3.845, 9.015, 14.751], [6.648, 6.038, 16.454], [1.307, 2.355, 16.012], [6.48, 10.072, 12.467], [2.808, 2.459, 17.691], [8.25, 5.568, 15.136], [2.6, 7.162, 15.011], [2.695, 4.268, 19.523], [0.052, 9.141, 15.465]]}, "structure_after_r2SCAN": {"cell_angstrom": [10.5, 10.5, 29.0], "elements": "O O Si O O Si O Si Si O O O Si O O O O O O O O O O Si O O O O O Si Si O Si Si O O O O Si O O O O Si Si O Si Si Si O O Si Si O Si O O O Si O O O Si O Si O O Si O O O Si O O Hf O O O Hf O Hf O O O O O O Hf O O Hf O O O O O Hf O Hf O Hf O Hf O Hf Hf O Hf Hf Hf O Hf O O Hf O O Hf O Hf O Hf O O O O O O O O Hf Hf O Hf O O O O Hf O Hf O O O O Rb O Rb Eu O Rb Eu Eu Eu O O O O O Rb", "tags": "1011100100000111101111000110011001011110001000101000001011010010000110101212212112111221121111211222112222122221212121221122122111121112222112121111111111111111", "positions_angstrom": [[2.848, 9.337, 12.697], [4.267, 9.809, 8.633], [10.335, 0.776, 12.687], [10.311, 5.547, 18.267], [0.418, 0.852, 14.137], [1.011, 0.326, 6.586], [6.202, 9.382, 6.713], [7.562, 0.228, 11.718], [4.406, 6.244, 7.055], [1.91, 1.123, 5.485], [3.037, 5.492, 7.446], [6.726, 3.792, 5.025], [10.164, 8.204, 6.473], [1.178, 6.438, 9.69], [7.095, 7.631, 11.474], [8.713, 0.651, 12.758], [8.567, 3.57, 11.372], [7.624, 4.59, 7.443], [2.17, 8.861, 10.107], [7.629, 8.395, 14.14], [0.184, 2.095, 11.798], [2.661, 0.624, 10.452], [8.337, 10.475, 7.704], [10.288, 6.881, 9.015], [7.386, 8.302, 8.752], [1.86, 3.935, 9.163], [8.32, 9.769, 10.632], [5.408, 3.419, 7.307], [9.9, 5.67, 8.009], [2.069, 9.884, 11.446], [6.59, 8.339, 12.926], [10.489, 1.35, 7.292], [3.357, 1.663, 6.011], [1.722, 5.028, 10.362], [8.288, 2.269, 6.372], [0.403, 4.643, 11.255], [2.972, 5.278, 11.261], [5.153, 3.989, 15.932], [7.994, 8.234, 10.27], [9.252, 4.658, 5.521], [2.946, 2.609, 7.292], [0.332, 9.541, 5.86], [0.49, 10.048, 11.821], [2.288, 4.052, 7.621], [7.985, 3.82, 6.053], [8.599, 2.178, 9.007], [7.728, 2.761, 10.258], [4.647, 9.438, 7.092], [2.742, 10.09, 9.173], [0.233, 6.815, 5.838], [1.908, 10.267, 7.81], [6.268, 4.406, 8.296], [8.918, 1.454, 7.61], [4.84, 5.424, 5.689], [10.054, 3.552, 12.043], [10.433, 8.205, 8.088], [2.485, 5.836, 17.385], [6.569, 3.8, 9.739], [7.622, 9.087, 7.367], [9.258, 7.223, 10.205], [4.16, 0.255, 6.239], [5.475, 5.844, 8.263], [9.646, 4.609, 15.035], [4.175, 7.852, 6.845], [10.364, 5.351, 6.477], [8.543, 8.26, 6.314], [1.026, 4.237, 6.62], [1.953, 5.597, 15.813], [2.393, 4.005, 15.698], [4.233, 2.712, 5.095], [6.962, 1.529, 10.963], [5.255, 3.833, 5.71], [10.121, 3.877, 13.63], [6.639, 0.2, 23.674], [6.388, 1.948, 19.502], [6.642, 3.7, 23.684], [1.388, 0.198, 23.674], [5.057, 5.4, 18.194], [2.683, 8.94, 23.305], [0.16, 8.943, 18.089], [6.469, 5.459, 19.641], [9.409, 1.948, 21.915], [5.76, 0.186, 20.135], [8.831, 0.052, 16.512], [2.455, 0.08, 15.878], [9.08, 7.2, 23.726], [6.687, 5.446, 21.722], [3.94, 3.727, 17.373], [5.315, 7.184, 20.028], [6.684, 8.95, 21.717], [1.485, 5.528, 19.512], [0.292, 0.23, 20.053], [2.68, 7.149, 19.622], [7.807, 7.014, 19.764], [6.688, 1.956, 21.72], [0.126, 3.644, 20.005], [9.464, 3.631, 18.273], [1.436, 5.444, 21.722], [2.686, 1.944, 23.308], [6.64, 7.201, 23.675], [6.567, 8.821, 19.711], [7.684, 4.567, 18.301], [7.935, 8.946, 23.3], [4.156, 8.942, 21.915], [0.022, 0.198, 22.2], [7.936, 1.946, 23.304], [5.424, 9.022, 18.133], [7.936, 5.447, 23.307], [2.684, 5.442, 23.31], [0.021, 7.197, 22.201], [3.829, 7.194, 23.732], [3.794, 0.194, 17.33], [3.834, 3.692, 23.734], [0.335, 5.693, 15.415], [5.27, 7.194, 22.204], [0.219, 7.274, 20.117], [4.158, 5.444, 21.921], [9.507, 0.267, 18.293], [1.388, 7.194, 23.677], [0.025, 3.697, 22.205], [5.052, -0.309, 15.83], [1.648, 8.987, 19.496], [9.08, 0.194, 23.725], [9.407, 8.948, 21.909], [5.654, 3.675, 20.159], [3.828, 0.189, 23.728], [1.438, 1.954, 21.721], [2.87, 8.833, 17.741], [8.086, 7.352, 16.988], [2.771, 0.252, 19.396], [4.162, 7.333, 18.063], [5.275, 3.696, 22.208], [5.06, 7.294, 16.236], [1.709, 1.98, 19.486], [8.282, 1.917, 18.865], [4.161, 1.947, 21.921], [1.434, 8.945, 21.718], [9.084, 3.695, 23.728], [5.27, 0.194, 22.202], [5.166, 1.991, 17.978], [9.313, 7.391, 18.522], [1.391, 3.697, 23.682], [8.256, 9.386, 18.961], [9.408, 5.447, 21.918], [5.201, 7.662, 13.292], [4.436, 7.35, 10.586], [9.754, 3.502, 16.244], [4.488, 4.531, 13.296], [7.039, 9.232, 16.162], [0.275, 1.917, 17.991], [0.727, 7.029, 12.616], [3.743, 8.673, 14.69], [6.604, 5.633, 16.23], [1.22, 1.966, 15.818], [6.358, 9.914, 12.403], [2.754, 2.042, 17.538], [8.214, 5.223, 14.808], [2.559, 6.73, 14.852], [2.636, 3.851, 19.332], [0.058, 8.803, 15.282]]}, "run_times": ["melt and quench of 2 cells with the learned potential PET-MAD, 64 runs (160 atoms): 1,997 to 6,272 s each on 4 vCPUs (AMD EPYC, Intel Xeon).", "r²SCAN relaxation in VASP, 124 runs (160 atoms): 859 to 5,820 s each on 16 vCPUs (AMD EPYC, Intel Xeon).", "HSE06 single point in VASP, 4 runs (160 atoms): 1,174 to 1,704 s each on 16 vCPUs (AMD EPYC).", "r²SCAN relaxation in VASP, with no result as it passed its time limit: 24,004 s on 16 vCPUs (AMD EPYC)."]}